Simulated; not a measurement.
{"formula": "Zr6IrN4", "space_group": "Cmcm", "property": "electric field gradients and quadrupole couplings", "method": {"name": "r²SCAN", "program": "dft", "known_error": "These runs use's own PAW data, which differ from the ground state's."}, "notes": ["The gradients are for atoms at rest. Vzz is the tensor's principal value of largest size. A coupling is the size of eQVzz/h, for the isotope's tabulated quadrupole moment Q (Stone, IAEA, INDC(NDS)-0833, 2021). A site's number counts its element's sites in the structure's order.", "Spin–orbit coupling is left out, which can move the gradients at and beside Ir. In our tests it moved some heavy elements' by next to nothing, and Bi's in Bi₂Se₃ by over half."], "structure": {"cell": {"a": 3.296, "b": 11.065, "c": 17.258}, "sites": [["Zr", "4a", 0, 0, 0], ["Zr", "4c", 0, 0.1526, 0.25], ["Zr", "8f", 0, 0.2752, 0.5795], ["Zr", "8f", 0, 0.4596, 0.1514], ["Ir", "4c", 0, 0.8381, 0.25], ["N", "8f", 0, 0.0953, 0.1197], ["N", "8f", 0, 0.3625, 0.0389]], "relaxed_in": "r²SCAN", "starting_structure": "a calculated one from the Alexandria database"}, "values": {"sites": {"Zr1": {"Vzz_1e21_V_per_m2": -3.33, "asymmetry": 0.02, "isotope": "91Zr", "quadrupole_coupling_size_MHz": 14.2, "highest_NQR_line_MHz": 4.25}, "Zr2": {"Vzz_1e21_V_per_m2": 3.23, "asymmetry": 0.44, "isotope": "91Zr", "quadrupole_coupling_size_MHz": 13.7, "highest_NQR_line_MHz": 3.98}, "Zr3": {"Vzz_1e21_V_per_m2": -1.71, "asymmetry": 0.03, "isotope": "91Zr", "quadrupole_coupling_size_MHz": 7.27, "highest_NQR_line_MHz": 2.18}, "Zr4": {"Vzz_1e21_V_per_m2": 3.18, "asymmetry": 0.38, "isotope": "91Zr", "quadrupole_coupling_size_MHz": 13.5, "highest_NQR_line_MHz": 3.95}, "Ir": {"Vzz_1e21_V_per_m2": 35.2, "asymmetry": 0.51, "Vzz_axis": "along a", "isotope": "191Ir", "quadrupole_coupling_size_MHz": 695, "highest_NQR_line_MHz": 363}, "N1": {"Vzz_1e21_V_per_m2": -0.38, "asymmetry": 0.31, "isotope": "14N", "quadrupole_coupling_size_MHz": 0.186, "highest_NQR_line_MHz": 0.154}, "N2": {"Vzz_1e21_V_per_m2": -0.65, "asymmetry": 0.15, "isotope": "14N", "quadrupole_coupling_size_MHz": 0.321, "highest_NQR_line_MHz": 0.253}}}, "ground_state": {"method": "r²SCAN", "program": "dft", "energy_above_hull_meV_per_atom": 18, "magnetic_order": "none"}, "notes_on_the_results": {"notes": ["By Löwdin's projections in the DFT code, Ir's d orbitals hold 7.96 electrons, and dxy + dx²−y² − (dxz + dyz)/2 − dz² is +0.01, with z along the axis of Vzz. These counts move charge from anions to cations, so they compare only between sites with like neighbours, and to about 0.03 electron. A positive imbalance makes Vzz more positive, but uneven p orbitals, which aren't counted, often outweigh it.", "The gradient at Ir is less sure than the known error says.", "At Zr1, Zr2, Zr3, Zr4, N1 and N2, a coarser mesh of k-points may change the gradient by up to a quarter, or by 0.04 × 10²¹ V/m² where it is small."]}, "run_times": {"this_property": ["r²SCAN single point with electric field gradients (22 atoms, 588 k-points): 2.5 min on 4 vCPUs (Intel Xeon).", "r²SCAN single point with electric field gradients on a coarser k-mesh as a check (22 atoms, 300 k-points): 55 s on 4 vCPUs (Intel Xeon).", "r²SCAN single point (22 atoms, 300 k-points): 18 s on 16 vCPUs (AMD EPYC).", "Together these used 18 vCPU-minutes."]}}